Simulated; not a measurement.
{"formula": "Y2(CN2)3", "space_group": "R-3c", "property": "point defect", "of": {"defect": "interstitial N"}, "method": {"name": "HSE06 supercell at one k-point, with the atoms held where r²SCAN left them after a search in PBEsol, and corrected for its size", "program": "VASP 6.6.1, with our DFT code for the band gap and the permittivities, and pydefect 0.10.1 for the correction"}, "notes": ["Charges from +1 to −3 were calculated, in a supercell of 66 atoms whose images lie 10.6 Å apart. There, at one mean-value k-point, away from Γ, VASP relaxed 16 defect structures with PBEsol, and then, with r²SCAN, the best at each charge that the defect held. A relaxation stops, often at its first step in the second functional, once it is predicted to gain under 4 meV more in the first or 8 meV in the second, and that gain is counted. One that runs out of steps may have up to 50 meV left. The size correction (after Kumagai and Oba) uses a static permittivity of 6.0 to 12.7 by axis.", "Only its likeliest places were calculated, so a lower one may have been missed. Only the nearest neighbours are listed, so longer bonds may be left out.", "The remaining notes are on the crystal's structure and ground state.", "The gap in r²SCAN is typically 20 to 30% too narrow, by our tests."], "caution": "Some of these results are doubtful; see the notes after them.", "structure": {"cell": {"a": 6.451, "c": 29.738}, "sites": [["Y", "12c", 0, 0, 0.1635], ["C", "18e", 0.2926, 0, 0.25], ["N", "36f", 0.0065, 0.4143, 0.9553]], "relaxed_in": "r²SCAN", "starting_structure": "a calculated one from the Materials Project"}, "values": {"host_band_gap_eV": 5.22, "stable_charges": [1, -1, -3], "transition_levels": [{"charges": "+1/-1", "above_valence_band_eV": 2.81, "below_conduction_band_eV": 2.42}, {"charges": "-1/-3", "above_valence_band_eV": 5.06, "below_conduction_band_eV": 0.16}]}, "ground_state": {"method": "r²SCAN", "program": "our DFT code", "energy_above_hull_meV_per_atom": 7, "magnetic_order": "none"}, "notes_on_the_results": {"notes": ["VASP then ran HSE06 on five of the defect's structures and on the perfect cell, with the atoms held. Those are the states that were stable in r²SCAN or might become so, and the hybrid hasn't tested any other charge. The valence-band top is the perfect cell's highest level, moved by r²SCAN's step from its k-point to the true top, and the gap of 5.2 eV is HSE06's by our DFT code.", "As the Fermi level rises through the gap, the defect's charge goes from +1 to −1, then −3. (+1/−1) lies 2.81 eV above the valence-band top and 2.42 eV below the conduction-band bottom. It takes more than one electron at once (negative U), and there the charge 0 lies 0.57 eV higher. (−1/−3) lies 5.06 eV above the valence-band top and 0.16 eV below the conduction-band bottom. It takes more than one electron at once (negative U), and there the charge −2 lies 0.14 eV higher.", "Counting from the valence-band top, the study from r²SCAN's energies, in the same gap, has (+1/−1) at 2.74 eV; (−1/−3) at 4.88 eV.", "At a charge of −3, it has 2 Y at 2.04 Å, and 2 N atoms have moved 0.8 to 0.9 Å away from it. At a charge of −1, it has 1 C at 1.37 Å, and one N atom has moved 0.8 Å away from it. At a charge of +1, it has 1 N at 1.11 Å, and one N atom has moved 2.1 Å towards it.", "At a charge of +1, HSE06 leaves a force of 1.1 eV/Å, net of any in the perfect cell, on an atom, so that state might gain up to some tenths of an eV by relaxing.", "That near the conduction-band bottom, and at so high a charge, (−1/−3) may not lie in the gap at all, given the error of the correction for the cell's size.", "HSE06 often makes so wide a gap too narrow, by a few tenths of an eV or, in the widest, by over 2 eV, so levels may lie further from one edge or both than is given, and one just inside the true gap may be missed.", "The remaining notes are on the crystal's structure and ground state.", "The crystal lies 7 meV per atom above another structure of this formula, one built by analogy with a form of Tm₂C₃N₆, in space group C2/m."], "on_the_method": {"known_error": "This sort of defect wasn't checked systematically, but donors' levels deeper than 0.1 eV were 0.3 eV from measured ones on average, and anion vacancies' 0.5 eV."}}, "run_times": {"this_property": ["Our DFT code, r²SCAN single point (22 atoms, 36 k-points): 7 s on 4 vCPUs (AMD EPYC).", "Our DFT code, HSE06 single point with band energies (22 atoms, 25 k-points, bands at 4 k-points): 77 s on 16 vCPUs (AMD EPYC).", "Our DFT code, r²SCAN single point with band energies (22 atoms, 64 k-points, bands at 4 k-points): 10 s on 4 vCPUs (AMD EPYC).", "Our DFT code, r²SCAN DFPT Γ-point phonons, permittivity and Born charges with their ground state (22 atoms, 36 k-points, further k-points of its own for the field's response): 47 s on 16 vCPUs (Intel Xeon).", "pydefect, finite-size charge corrections, 24 runs: 2 to 3 s each on 4 vCPUs, summing to 51 s.", "Its runs, timed or not, include those on the perfect crystal, and the semilocal search for the defect's structures."]}}